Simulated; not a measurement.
{"formula": "K4Nb6O17", "space_group": "Pnma", "property": "the electronic and static permittivities, Born charges and optical vibrations at Γ", "method": {"name": "the dielectric response, starting from the crystal as relaxed in r²SCAN0", "program": "our DFT code", "in_general": "Perturbation theory gives the electronic permittivity and, except in most magnets, the Born charges. Where it can't take the ground state's functional, another stands in. Harmonic vibrations give the ions' part. Against measurements, r²SCAN's electronic permittivity was typically 5% off (HSE06's 2%), at worst 31% high or 66% low, and the top frequency 3%. Across 120 crystals, r²SCAN's static permittivity was typically 4% off below 20, and 21% above. Our DFT code gives the electrons' response and force constants. A repeat uses VASP. Our own scripts take slopes where runs give only forces or Berry phases, impose symmetry and sum rules, find the modes, and apply Gonze and Lee's formulas."}, "structure": {"cell": {"a": 32.995, "b": 7.778, "c": 6.455}, "sites": [["K", "4c", 0.0191, 0.25, 0.2226], ["K", "4c", 0.0834, 0.25, 0.662], ["K", "4c", 0.2178, 0.25, 0.344], ["K", "4c", 0.2809, 0.25, 0.8414], ["Nb", "4c", 0.405, 0.25, 0.355], ["Nb", "4c", 0.451, 0.25, 0.8119], ["Nb", "8d", 0.126, 0.0074, 0.2316], ["Nb", "8d", 0.1746, 0.0026, 0.7875], ["O", "4c", 0.0029, 0.25, 0.6309], ["O", "4c", 0.1198, 0.25, 0.2081], ["O", "4c", 0.1691, 0.25, 0.7698], ["O", "4c", 0.3426, 0.25, 0.2781], ["O", "4c", 0.3809, 0.25, 0.6912], ["O", "4c", 0.4293, 0.25, 0.1036], ["O", "4c", 0.4542, 0.25, 0.508], ["O", "8d", 0.0684, 0.5121, 0.3034], ["O", "8d", 0.109, 0.5129, 0.9062], ["O", "8d", 0.1488, 0.0033, 0.4904], ["O", "8d", 0.1789, 0.5019, 0.086], ["O", "8d", 0.2249, 0.5232, 0.705]], "relaxed_in": "r²SCAN0", "starting_structure": "a measured one from the Crystallography Open Database"}, "values": {"electronic_permittivity": null, "static_permittivity": null, "refractive_index": null, "birefringence": null, "lowest_optical_vibration_at_Γ_in_cm⁻¹": null, "highest_vibration_at_Γ_without_the_longitudinal_shift_in_cm⁻¹": null, "highest_vibration_at_Γ_with_the_longitudinal_shift_in_cm⁻¹": null}, "notes_on_the_results": {"notes": ["Permittivity: no result. This cell's response would need more memory than we allow."]}, "run_times": {"this_calculation": ["Our DFT code, r²SCAN0 DFPT Γ-point phonons with their ground state, out of memory (108 atoms, 9 k-points): 20 min on 32 vCPUs (AMD EPYC)."]}}